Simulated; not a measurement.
{"formula": "AgFe(SeO3)2", "space_group": "Pna2_1", "property": "surface energy and band edges", "of": {"face": "(2 1 0)", "termination": "2 O, with O at 0.17 Å beneath it as cut"}, "method": {"name": "r²SCAN+U (U = 2.5 eV on Fe) on a slab", "program": "dft"}, "notes": ["The cut parts a slightly buckled plane of atoms, and a face that ends in the whole plane can have very different values.", "With a U, the d or f electrons at a face may have several states, and no other was sought.", "The slab is bare and stoichiometric. A learned potential (PET-OMat) chose its cut and starting positions, from which r²SCAN+U relaxed it, with its middle held.", "The remaining notes are on the crystal's structure and ground state.", "In our tests on oxides, the gap in r²SCAN with a U missed measured ones by 0.5 eV on average, and was about as often too wide as too narrow.", "r²SCAN+U can choose the wrong magnetic order, or give one to a crystal that really has none."], "caution": "Some of these results are doubtful; see the notes after them.", "values": {"surface_energy_J_per_m2": null, "ionisation_energy_eV": null, "electron_affinity_eV": null}, "structure": {"cell": {"a": 13.939, "b": 5.279, "c": 7.684}, "sites": [["Ag", "4a", 0.1202, 0.1247, 0], ["Fe", "4a", 0.1263, 0.7949, 0.4857], ["Se", "4a", 0.0276, 0.3071, 0.6689], ["Se", "4a", 0.2218, 0.2763, 0.3058], ["O", "4a", 0.0109, 0.5821, 0.5554], ["O", "4a", 0.037, 0.0953, 0.5004], ["O", "4a", 0.0869, 0.7585, 0.2314], ["O", "4a", 0.164, 0.8396, 0.7403], ["O", "4a", 0.2145, 0.4895, 0.4752], ["O", "4a", 0.2396, 1.0012, 0.4145]], "relaxed_in": "r²SCAN+U (U = 2.5 eV on Fe)", "starting_structure": "a measured one from the Crystallography Open Database", "slab": {"atoms": 120, "thickness_A": 12.6, "surface_cell": {"a": 7.68, "b": 17.49, "gamma": 90.0}}}, "ground_state": {"method": "r²SCAN+U", "program": "dft", "energy_above_hull_meV_per_atom": 0, "magnetic_order": "antiferromagnetic"}, "notes_on_the_results": {"notes": ["Those differ slightly, which adds to the error of any difference between the runs, and can by itself fail a check.", "More than 3.5 Å below the face, neighbouring atoms move 0.5 Å against each other as the slab relaxes, so it may no longer be a piece of this crystal. So its figures are unreliable, and none is given as a value.", "The cut breaks 4.5 Se–O (1.69 to 1.72 Å), 3.0 Ag–O (2.42 to 2.43 Å), 3.0 Ag–Se (2.86 to 3.01 Å) and 1.5 Fe–O (2.02 Å) bonds per nm², besides 1.5 Ag–O (2.86 Å) contacts, for the two new faces together."], "on_the_method": {"known_error": "None applies, since it gives no value."}}, "run_times": {"this_property": ["The learned potential PET-OMat, first guess at the structure, which DFT may not use (40 atoms): 8 s on 4 vCPUs (Intel Xeon).", "The learned potential PET-OMat, screening and relaxations of candidate slabs, 8 runs: from 8 s (at most 96 atoms) to 20 min (at most 194 atoms, 10 faces) on 16 vCPUs, summing to 44 min.", "r²SCAN+U single point, 21 runs (spin-polarised): from 22 s (40 atoms, 6 k-points, cell with vacuum) to 10 min (120 atoms, 8 k-points, cell with vacuum) on 16 vCPUs (AMD EPYC), summing to 59 min.", "r²SCAN+U single point, 2 runs (spin-polarised, cell with vacuum): 18 min (160 atoms, 33 k-points) and 23 min (120 atoms, 44 k-points) on 32 vCPUs.", "r²SCAN+U relaxation in a fixed cell, 6 runs (spin-polarised, cell with vacuum): from 1.8 min (40 atoms, 12 k-points, 8 steps) to 6.0 min (80 atoms, 15 k-points, 8 steps) on 16 vCPUs (AMD EPYC), summing to 25 min.", "r²SCAN+U single point with band energies, 3 runs (spin-polarised): from 23 s (40 atoms, 18 k-points, bands at 1 k-point) to 7.4 min (80 atoms, 24 k-points, bands at 29 k-points, cell with vacuum) on 16 vCPUs (AMD EPYC), summing to 13 min.", "HSE06 single point with band energies (40 atoms, 18 k-points, bands at 4 k-points, spin-polarised): 2.1 min on 32 vCPUs (AMD EPYC).", "HSE06 single point, 2 runs (40 atoms, spin-polarised, cell with vacuum): 2.7 min (6 k-points) and 6.7 min (12 k-points) on 16 vCPUs (AMD EPYC).", "r²SCAN+U single point, with its SCF unconverged, 3 runs (160 atoms, spin-polarised, cell with vacuum): from 79 min (4 k-points) to 10 h (33 k-points) on 32 vCPUs, summing to 15 h.", "r²SCAN+U single point (160 atoms, 4 k-points, spin-polarised, cell with vacuum): 2.9 h on 32 vCPUs (Intel Xeon).", "r²SCAN+U single point, out of memory (160 atoms, 33 k-points, spin-polarised, cell with vacuum): 62 s on 32 vCPUs (Intel Xeon).", "Together these used 639 vCPU-hours.", "These runs were for 9 cuts of its faces together."]}}